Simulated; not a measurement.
{"property": "adsorption energy", "adsorbate": "AlEt3", "adsorbate_name": "triethylaluminium", "adsorbate_formula": "C6H15Al", "surface": "bare Pt(111)", "series": ["Adsorption of compounds of Al on bare Pt(111), changing the ligands", "Adsorption of AlEt3 on the close-packed faces of bare metals, changing the metal"], "definition": "The energy of the slab with one adsorbate, less those of the relaxed clean slab and the free adsorbate, so that a negative one means binding. It has no zero-point, thermal or spin–orbit term.", "method": "Plane-wave PAW DFT, with a dipole correction and Gaussian smearing of 0.2 eV, extrapolated to none. r²SCAN+rVV10 relaxed the slabs at a cutoff of 570 eV with a Γ-centred 3×3 mesh. rev-vdW-DF2 and vdW-DF2 each relaxed the lowest structure and its references again, with no search of its own (so a looser form may be lower in it) and with the slab scaled to its own lattice, at 510 eV (570 for vdW-DF2). The free adsorbate is in a box, at Γ with 0.01 eV of smearing, relaxed from a conformer that the learned potential OrbMol chose. The DFT code's cutoffs are the middle of a smooth edge, and its single points have its search for lower electronic states. The slab's runs have no spin.", "slab": "The slab was cut from the bulk crystal, with 4 atomic layers. The lowest 2 are held at the bulk's places. Its cell has 64 Pt, and one adsorbate on one side, which is 0.94 per nm².", "search": "The learned potential PET-MAD with D3 and another learned potential proposed poses from 240 starts and 48 further moves. DFT took a few steps in 14 trials, and went on to relax 6. The search was for the whole molecule, and didn't look for its reactions, whose products may lie much lower. Starts were put in contact, so a barrier may lie between the gas and a structure here.", "known_errors": "Against 16 measured energies of NH₃ and small organic molecules on Cu, Ag, Au and Pt, r²SCAN+rVV10 failed our check. It missed them by 0.22 eV on average (31% of their mean), always binding too strongly, and changes between like cases by 0.22 eV (42%). The other methods' errors in the energies were 11% in rev-vdW-DF2, 34% in vdW-DF2 and 55% in RPBE (4 cases). None of those adsorbates had Al. Against the RPA on its own structures, on Cu, Ru, Mo and TiN, r²SCAN+rVV10 bound molecules more strongly by 0.42 eV on average (44%, in 38 cases), and atoms and radicals by 0.45 eV (12%, in 17). rev-vdW-DF2 did so by 21% and 13%. In 70 random cases, two searches that were at least as thorough as this one differed by over 0.05 eV in five (by up to 1.2 eV, or about 50%), and in a sixth only one of them found a minimum with the molecule whole. So a lower structure is missed in a few per cent or more. In 25 cases, 1.3 to 2 times the area moved the energy by 0.02 eV on average (1%), and 0.19 at most. On ten metallic faces two more held layers moved CO's and O's energies by 0.06 eV on average (2%), and by 0.13 at most.", "notes": ["The energies here count from the unsheared slab, with the crystal's own stacking.", "The energies count from a single molecule, but its vapour can be largely dimers or larger clusters, from which it would bind less strongly."], "adsorption_energy_eV": {"r²SCAN+rVV10": -1.64, "rev-vdW-DF2": -1.32, "vdW-DF2": -0.91}, "agreement": "The 3 functionals agree on the sign. They span 0.73 eV, or 45% of r²SCAN+rVV10's value.", "lower_product_from_another_start": {"about": "So in r²SCAN+rVV10 the whole adsorbate is at best metastable. The barrier to this wasn't calculated and may be high, and other products may lie lower.", "binding": "It is split into C2H5Al (bonded to the surface's Pt) and 2 × C2H5 (bonded to the surface's Pt). Within the adsorbate 2 Al–C bonds opened.", "energy_from_the_same_zero_eV": {"r²SCAN+rVV10": -4.62, "rev-vdW-DF2": -4.07, "vdW-DF2": -3.24}}, "log10_of_the_desorption_rate_per_s": {"about": "Only an estimate, which takes the binding energy for the barrier. Its prefactor of 1e16 per second is assumed, and could be off by two or three powers of ten. Each 0.1 eV of error in the energy is about another, and r²SCAN+rVV10 mostly binds too strongly, so the true rate is probably higher, and may lie outside the range. A reaction may come first.", "150 °C": {"r²SCAN+rVV10": -4, "range_over_the_functionals": [-4, 5]}, "300 °C": {"r²SCAN+rVV10": 2, "range_over_the_functionals": [2, 8]}}, "in_r²SCAN+rVV10": {"geometry": {"about": "A bond here is a distance within 0.4 Å of the sum of two covalent radii, or 0.3 Å with H.", "binding": "Its Al is bonded to 1 Pt of the surface.", "bonds_to_the_surface": {"adsorbate Al (which had bonds to 3 C) to surface Pt": {"ang": [2.59], "bond_index_ICOBI": [0.38]}}, "height_of_its_lowest_Al_over_the_outermost_Pt_ang": 2.68, "its_most_changed_bonds_free_and_adsorbed_ang": {"Al–C": [[1.963, 2.002], [1.963, 2.002], [1.963, 2.002]], "C–H": [[1.092, 1.125], [1.093, 1.124], [1.093, 1.122], [1.099, 1.107]], "C–C": [[1.534, 1.517], [1.534, 1.518], [1.534, 1.519]]}, "angles_free_and_adsorbed_deg": {"at its bonded Al": [[119.9, 120.0, 120.1], [114.3, 114.6, 114.7]]}, "largest_move_in_the_slab_but_for_H_ang": {"Pt": 0.09}, "shortest_distance_to_its_periodic_images_ang": 4.55}, "parts_of_the_energy_eV": {"straining_the_slab": 0.03, "straining_the_adsorbate": 0.49, "between_its_periodic_images_without_the_slab": -0.01, "joining_the_two_in_those_shapes": -2.15}, "rVV10's_term_within_the_whole_eV": -0.84, "bader_charges_e": {"net_on_the_adsorbate's_atoms": 0.27, "at_its_closest_bonds_before_and_after": {"adsorbate Al (which had bonds to 3 C)": [2.32, 2.31], "surface Pt": [-0.05, -0.39]}}, "dipole_of_the_free_adsorbate_debye": 0.01, "work_function_clean_and_covered_eV": [5.82, 5.32], "d_band_centre_of_the_clean_site_from_the_fermi_level_eV": {"Pt": -2.36}, "structure": {"about": "In Å, from the slab's nearest atom, with z along the outward normal.", "cell_ang": [[11.102, 0.0, 0.0], [-5.551, 9.615, 0.0], [0.0, 0.0, 28.0]], "adsorbate": ["Al 1.41 2.42 2.67", "C -0.58 0.28 3.09", "C -0.43 1.79 3.16", "H -1.61 -0.08 3.15", "H -0.19 -0.12 2.12", "H 0.02 -0.23 3.85", "H -0.62 2.14 4.18", "H -1.19 2.28 2.53", "C 4.26 1.77 3.09", "C 2.87 1.14 3.15", "H 4.40 2.53 3.86", "H 5.08 1.05 3.14", "H 4.41 2.32 2.12", "H 2.83 0.24 2.51", "H 2.67 0.78 4.17", "C 0.55 5.21 3.10", "C 1.79 4.33 3.14", "H -0.02 5.07 2.14", "H -0.17 4.96 3.88", "H 0.75 6.29 3.15", "H 2.22 4.35 4.15", "H 2.57 4.75 2.48"], "nearest_atoms_of_the_slab": ["Pt 0.00 0.00 0.00", "Pt 4.17 2.43 0.00", "Pt -0.01 4.83 0.00", "Pt 2.78 4.82 0.00", "Pt 2.77 0.01 -0.01", "Pt -1.39 2.42 -0.01", "Pt 1.39 2.42 0.08", "Pt 6.95 2.42 -0.01", "Pt -1.39 -2.40 -0.01", "Pt -1.39 7.23 -0.01", "Pt 5.56 0.01 -0.02", "Pt 1.39 7.23 -0.02", "Pt -2.78 0.01 -0.02", "Pt 5.56 4.83 -0.01", "Pt 1.39 -2.40 -0.01", "Pt -2.79 4.83 -0.01"]}}, "as_the_other_functionals_relaxed_it": {"rev-vdW-DF2": {"lattice_longer_by_percent": 0.7, "bond_from_its_Al_to_Pt_ang": 2.61}, "vdW-DF2": {"lattice_longer_by_percent": 4.9, "bond_from_its_Al_to_Pt_ang": 2.75}}, "orbital_levels_from_the_vacuum_eV": {"about": "An empty level within 1.2 eV of the vacuum is left out.", "r²SCAN+rVV10": {"free_adsorbate": {"highest_filled": -5.91}}}, "runs_below": "They are those on the slab with its adsorbate, and any that ran out of memory. The references' had like inputs, and are left out with their warnings. The first steps were stopped after six on purpose, which the DFT code can call a failure.", "run_times": ["relaxations with a learned potential, and not DFT (86 atoms): 36 s on one shared H100.", "search for poses with the learned potential PET-MAD-S 1.6.0 and D3 (86 atoms): 1,074 s on 16 vCPUs (Intel Xeon).", "r²SCAN+rVV10 first steps from several poses in the DFT code, 5 runs (86 atoms): 360 to 4,045 s each on 8 vCPUs (AMD EPYC, Intel Xeon).", "r²SCAN+rVV10 relaxation, 6 runs (86 atoms): 606 to 3,744 s each on 8 vCPUs (AMD EPYC, Intel Xeon).", "r²SCAN+rVV10 single point, 2 runs (86 atoms): 1,191 to 2,483 s each on 8 vCPUs (Intel Xeon).", "rev-vdW-DF2 relaxation, 2 runs (86 atoms): 324 to 939 s each on 8 vCPUs (AMD EPYC).", "rev-vdW-DF2 single point, 2 runs (86 atoms): 218 to 225 s each on 8 vCPUs (Intel Xeon).", "vdW-DF2 relaxation, 2 runs (86 atoms): 992 to 1,387 s each on 8 vCPUs (AMD EPYC, Intel Xeon).", "vdW-DF2 single point, 2 runs (86 atoms): 144 to 249 s each on 16 vCPUs (Intel Xeon)."]}